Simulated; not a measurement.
{"material": "amorphous SiO₂/largely crystalline HfO₂ with an oxide layer of La, at 3.6×10¹⁴ cations/cm²", "family": "thinner and thicker dipole layers between amorphous silica and largely crystalline hafnia", "design": {"dopant": "La", "codopant": null, "share": 50, "cations": 4}, "added_cations_1e14_per_cm2": {"La": 3.63}, "method": "Learned potentials made this structure. NEP89 quenched the two films, and PET-MAD relaxed them, and then, with every mass set to 25 u, melted the middle of the stack at 5000 K, held it at 3200 K for 4.5 ps, cooled it to 1400 K in 9 ps and then to 100 K, and relaxed it. r²SCAN at 500 eV (PAW, Γ point, dipole correction) then relaxed it for up to 12 steps, towards 0.12 eV/Å. Atoms tagged 0 stayed where the potentials put them, and those tagged 2 moved as one body. The undoped stacks' and crystalline oxides' values were calculated beforehand in the DFT code, with the same PAW files. A threshold shift is the vacuum step of a blank, which is the same stack with a layer of HfO₂, less this stack's. The blank's layer has as many cations as this one. What HSE06 adds to the blank is taken from a blank with eight. No cell was tested for whether bonds still join the silica to the hafnia.", "check_against_measurements": "At this dose the method failed its check. With La, Al and Y, mean shifts from the blank were 0.165 V off, where predicting no shift gives 0.166, though the three came out in the measured order. From the stack with no layer, which wasn't the check's zero, they were 0.05 V off. The measured values were interpolated or scaled from other doses, and the other elements and quantities are unchecked at this one. Measured with La alone, in other stacks: −55 mV for each 10¹⁴/cm² (Suarez-Segovia et al., IEEE Electron Device Letters), and −0.35 V from a cap of unknown dose (Sato et al., VLSI Symposium 2008).", "limits": "There is no silicon channel, gate metal or fixed charge, and the layer was put at the interface by hand. The potentials have no explicit long-range electrostatics. PET-MAD's energies favour large dipoles more than r²SCAN's do, so it probably exaggerates differences between layers. The slab's free faces can set its gap. The melt's height is fixed by an assumed volume for each oxide, which the added thickness mostly repeats.", "note": "This is one small glass. Its step scatters from glass to glass by 0.6 to 1.2 V, depending on the layer, so only the mean of many is a prediction. A state's shares are as the DFT code divides it among the atoms, and another division would give other shares.", "zero_of_the_shifts": "The blank only adds HfO₂ to HfO₂, which should shift nothing, yet its vacuum step lies 0.21 ± 0.05 V from that of the stack with no layer, for an unknown cause. So the zero of these shifts is unsure by about that much, and those from the blank were mostly more negative than the measured ones.", "threshold_shift_of_all_cells_V": {"mean": -0.358, "standard_error": 0.069, "cells": 128, "mean_from_the_stack_with_no_layer": -0.145}, "r2SCAN": {"vacuum_step_hafnia_less_silica_eV": -0.69, "slab_gap_eV": 4.085, "highest_filled_state_shares": {"Si": 0.0, "O": 0.95, "Hf": 0.03, "La": 0.01}, "lowest_empty_state_shares": {"Si": 0.0, "O": 0.38, "Hf": 0.62, "La": 0.0}, "threshold_shift_V": -0.666, "largest_force_left_eV_per_angstrom": 0.075, "dopants": {"La": {"effective_coordination_number": 5.7, "oxygen_bond_angstrom": 2.458, "share_of_its_oxygens_on_Si": 0.63, "share_of_its_oxygens_on_Hf": 0.53}}, "Si_O_Si_bridges": 41, "oxygens_on_one_Si": 14, "O_O_bonds": 0}, "structure_from_the_learned_potentials": {"cell_angstrom": [10.5, 10.5, 28.0], "elements": "Si Si O O O O Si Si O Si Si Si O O Si O O O O O Si Si Si O Si Si O O Si Si O Si O O O O O Si Si O O O O O O O O O O O Si O Si O O O Si O O O Si O O O O O O O O Si Si O O O O O O O O Hf Hf O Hf Hf O O Hf O O Hf Hf O O O Hf O O O O O O O Hf O O Hf Hf Hf Hf O O Hf Hf O O O Hf Hf O O O O O O Hf O O Hf Hf O O O O Hf O O Hf O O O Hf O Hf O La O O La O La O O O La", "tags": "0101000101110111110101010110000011101111000110111011010110100001100110101222221122222221122112121212111111122221122122211121221212122111112211111111111111", "positions_angstrom": [[0.085, 1.847, 6.362], [1.342, 8.493, 9.466], [5.733, 1.923, 9.024], [2.002, 8.765, 12.707], [9.48, 2.924, 5.731], [9.494, 8.159, 6.302], [8.336, 3.964, 6.358], [1.564, 10.006, 11.793], [6.788, 7.422, 6.072], [3.376, 4.361, 11.189], [6.909, 2.09, 10.134], [3.899, 7.09, 15.557], [6.843, 3.628, 5.783], [5.104, 7.253, 12.366], [5.062, 6.898, 10.804], [6.503, 6.433, 10.291], [4.912, 3.952, 15.135], [9.675, 7.953, 13.074], [8.656, 5.58, 6.253], [5.398, 9.784, 12.565], [0.212, 9.227, 6.653], [10.026, 8.497, 14.668], [4.4, 2.756, 8.629], [8.326, 8.351, 10.78], [8.275, 7.118, 6.734], [7.958, 6.987, 9.94], [2.072, 9.717, 10.262], [4.267, 8.167, 5.29], [3.259, 9.254, 6.041], [3.869, 7.798, 8.409], [1.657, 8.867, 5.93], [5.261, 3.991, 6.044], [4.138, 8.369, 14.504], [8.897, 5.812, 10.551], [1.966, 0.83, 12.604], [4.216, 2.88, 5.419], [6.687, 8.3, 14.35], [6.198, 0.673, 12.911], [5.402, 8.44, 13.421], [3.663, 3.266, 10.0], [1.594, 2.156, 5.813], [10.28, 0.24, 6.166], [2.362, 7.375, 8.837], [4.676, 8.091, 9.777], [10.058, 10.1, 14.704], [8.092, 7.309, 8.354], [8.304, 1.578, 9.442], [10.373, 10.077, 11.635], [7.249, 3.648, 10.566], [3.715, 9.208, 7.611], [8.685, 4.271, 11.016], [5.266, 6.685, 16.28], [5.203, 6.975, 5.97], [9.041, 3.944, 12.542], [8.313, 3.641, 7.938], [2.973, 7.792, 16.655], [9.724, 8.6, 11.547], [0.012, 2.103, 7.963], [0.361, 7.771, 10.614], [4.516, 6.73, 7.409], [3.172, 1.799, 6.09], [5.078, 5.465, 5.344], [3.427, 1.845, 7.701], [3.947, 5.76, 10.597], [9.874, 3.503, 10.145], [3.462, 0.288, 5.533], [4.916, 3.97, 7.656], [7.648, 0.411, 13.56], [6.427, 1.35, 11.461], [9.313, 2.744, 8.832], [3.69, 4.28, 14.205], [0.502, 9.185, 8.271], [3.437, 6.241, 19.086], [4.446, 4.24, 20.897], [1.969, 2.485, 22.654], [4.778, 5.99, 22.708], [10.028, 2.482, 22.709], [1.969, 5.987, 22.655], [4.129, 4.125, 12.622], [7.177, 6.875, 15.634], [3.335, 9.487, 21.181], [7.218, 9.488, 22.653], [5.923, 7.736, 22.283], [0.672, 4.232, 22.284], [4.446, 0.738, 20.898], [1.918, 7.737, 20.696], [0.671, 7.733, 22.283], [0.037, 5.096, 14.562], [7.427, 2.735, 15.11], [0.674, 0.733, 22.284], [8.586, 9.486, 21.181], [9.979, 2.461, 14.917], [3.667, 2.522, 19.11], [9.698, 0.734, 20.896], [5.5, 2.164, 15.774], [7.168, 7.733, 20.696], [3.291, 5.922, 14.538], [1.969, 9.485, 22.654], [8.612, 9.642, 19.087], [7.22, 5.988, 22.656], [1.008, 7.954, 14.932], [0.33, 8.725, 18.623], [4.278, 4.347, 18.476], [3.003, 4.456, 17.062], [1.468, 10.336, 17.059], [9.445, 7.403, 17.986], [7.502, 4.308, 18.419], [3.334, 5.989, 21.182], [5.921, 0.736, 22.284], [4.777, 9.486, 22.708], [7.216, 2.485, 22.653], [2.913, 0.863, 18.201], [8.551, 1.012, 15.239], [10.029, 5.984, 22.706], [1.918, 4.236, 20.698], [6.772, 0.681, 16.501], [8.585, 2.483, 21.182], [8.585, 5.984, 21.181], [4.775, 2.489, 22.71], [5.872, 3.278, 17.646], [1.122, 1.947, 18.298], [9.131, 0.687, 17.191], [9.696, 4.232, 20.898], [8.287, 5.016, 16.624], [3.335, 2.488, 21.181], [7.168, 0.735, 20.697], [2.307, 3.475, 14.459], [5.92, 4.237, 22.285], [8.652, 4.272, 14.615], [7.166, 4.238, 20.698], [0.626, 6.342, 17.735], [1.918, 0.738, 20.696], [9.696, 7.735, 20.894], [5.918, 7.696, 18.925], [7.374, 7.631, 17.631], [8.693, 5.913, 19.115], [7.296, 0.526, 18.451], [3.834, 1.106, 16.484], [4.447, 7.738, 20.895], [10.028, 9.484, 22.708], [0.01, 0.275, 18.446], [9.091, 7.818, 15.834], [2.096, 7.67, 18.451], [5.839, 9.642, 18.758], [2.308, 10.043, 14.935], [8.194, 2.449, 19.009], [5.199, 1.402, 13.942], [1.299, 6.491, 13.081], [5.94, 5.597, 18.801], [0.722, 2.766, 12.885], [3.093, 9.457, 19.041], [1.821, 4.519, 11.618], [7.409, 5.674, 14.135], [0.949, 4.042, 16.637]]}, "structure_after_r2SCAN": {"cell_angstrom": [10.5, 10.5, 28.0], "elements": "Si Si O O O O Si Si O Si Si Si O O Si O O O O O Si Si Si O Si Si O O Si Si O Si O O O O O Si Si O O O O O O O O O O O Si O Si O O O Si O O O Si O O O O O O O O Si Si O O O O O O O O Hf Hf O Hf Hf O O Hf O O Hf Hf O O O Hf O O O O O O O Hf O O Hf Hf Hf Hf O O Hf Hf O O O Hf Hf O O O O O O Hf O O Hf Hf O O O O Hf O O Hf O O O Hf O Hf O La O O La O La O O O La", "tags": "0101000101110111110101010110000011101111000110111011010110100001100110101222221122222221122112121212111111122221122122211121221212122111112211111111111111", "positions_angstrom": [[0.085, 1.847, 6.362], [1.367, 8.51, 9.443], [5.733, 1.923, 9.024], [2.182, 8.774, 12.601], [9.48, 2.924, 5.731], [9.494, 8.159, 6.302], [8.336, 3.964, 6.358], [1.678, 10.015, 11.726], [6.788, 7.422, 6.072], [3.446, 4.358, 11.139], [6.928, 2.101, 10.11], [4.124, 7.008, 15.443], [6.843, 3.628, 5.783], [5.247, 7.154, 12.312], [5.127, 6.87, 10.743], [6.549, 6.407, 10.201], [5.129, 3.861, 14.981], [9.822, 7.938, 13.041], [8.656, 5.58, 6.253], [5.618, 9.674, 12.431], [0.212, 9.227, 6.653], [10.252, 8.49, 14.596], [4.4, 2.756, 8.629], [8.39, 8.351, 10.783], [8.275, 7.118, 6.734], [8.008, 6.992, 9.94], [2.128, 9.747, 10.178], [4.267, 8.167, 5.29], [3.259, 9.254, 6.041], [3.869, 7.798, 8.409], [1.657, 8.867, 5.93], [5.261, 3.991, 6.044], [4.352, 8.295, 14.406], [8.934, 5.818, 10.575], [2.116, 0.838, 12.514], [4.216, 2.88, 5.419], [6.897, 8.243, 14.252], [6.362, 0.576, 12.833], [5.609, 8.358, 13.324], [3.651, 3.246, 9.975], [1.594, 2.156, 5.813], [10.28, 0.24, 6.166], [2.362, 7.375, 8.837], [4.697, 8.087, 9.764], [10.284, 10.087, 14.602], [8.092, 7.309, 8.354], [8.324, 1.574, 9.437], [10.482, 10.074, 11.61], [7.284, 3.659, 10.533], [3.715, 9.208, 7.611], [8.726, 4.264, 10.99], [5.497, 6.589, 16.154], [5.203, 6.975, 5.97], [9.117, 3.847, 12.478], [8.313, 3.641, 7.938], [3.203, 7.704, 16.535], [9.802, 8.608, 11.531], [0.012, 2.103, 7.963], [0.416, 7.774, 10.59], [4.516, 6.73, 7.409], [3.172, 1.799, 6.09], [5.078, 5.465, 5.344], [3.427, 1.845, 7.701], [3.996, 5.75, 10.528], [9.915, 3.53, 10.098], [3.462, 0.288, 5.533], [4.916, 3.97, 7.656], [7.839, 0.348, 13.433], [6.48, 1.357, 11.433], [9.313, 2.744, 8.832], [3.864, 4.206, 14.119], [0.502, 9.185, 8.271], [3.739, 6.156, 18.93], [4.755, 4.133, 20.736], [2.278, 2.378, 22.493], [5.088, 5.883, 22.547], [10.337, 2.376, 22.548], [2.279, 5.88, 22.494], [4.248, 4.085, 12.522], [7.412, 6.836, 15.531], [3.645, 9.38, 21.02], [7.527, 9.381, 22.492], [6.232, 7.629, 22.122], [0.981, 4.125, 22.123], [4.755, 0.631, 20.736], [2.227, 7.63, 20.535], [0.98, 7.626, 22.122], [0.237, 5.019, 14.382], [7.615, 2.668, 14.97], [0.983, 0.626, 22.123], [8.896, 9.379, 21.02], [10.167, 2.425, 14.826], [3.948, 2.416, 18.956], [10.007, 0.627, 20.735], [5.719, 2.091, 15.669], [7.478, 7.626, 20.535], [3.477, 5.843, 14.45], [2.278, 9.378, 22.493], [8.906, 9.54, 18.928], [7.529, 5.882, 22.495], [1.232, 7.941, 14.84], [0.609, 8.635, 18.453], [4.544, 4.248, 18.333], [3.254, 4.359, 16.942], [1.748, 10.262, 16.922], [9.695, 7.321, 17.86], [7.764, 4.228, 18.293], [3.644, 5.882, 21.021], [6.23, 0.629, 22.123], [5.087, 9.379, 22.547], [7.525, 2.378, 22.492], [3.168, 0.748, 18.09], [8.752, 0.957, 15.114], [10.338, 5.877, 22.545], [2.227, 4.129, 20.537], [7.012, 0.616, 16.378], [8.894, 2.376, 21.021], [8.895, 5.877, 21.02], [5.085, 2.382, 22.548], [6.134, 3.21, 17.498], [1.376, 1.854, 18.168], [9.382, 0.595, 17.036], [10.005, 4.125, 20.736], [8.53, 4.969, 16.497], [3.645, 2.381, 21.02], [7.477, 0.628, 20.536], [2.503, 3.372, 14.39], [6.23, 4.13, 22.124], [8.827, 4.224, 14.527], [7.475, 4.131, 20.537], [0.876, 6.246, 17.596], [2.228, 0.631, 20.536], [10.006, 7.628, 20.733], [6.126, 7.596, 18.792], [7.618, 7.52, 17.537], [8.989, 5.793, 18.966], [7.58, 0.429, 18.31], [4.091, 1.014, 16.388], [4.756, 7.631, 20.734], [10.337, 9.377, 22.547], [0.268, 0.183, 18.279], [9.325, 7.793, 15.75], [2.346, 7.56, 18.316], [6.138, 9.547, 18.644], [2.6, 10.033, 14.798], [8.476, 2.358, 18.85], [5.344, 1.233, 13.893], [1.465, 6.489, 12.993], [6.217, 5.503, 18.698], [0.847, 2.759, 12.796], [3.397, 9.328, 18.887], [1.903, 4.53, 11.578], [7.632, 5.653, 14.022], [1.178, 3.953, 16.52]]}, "run_times": ["melt and quench of 2 cells with the learned potential PET-MAD, 64 runs (154 atoms): 1,943 to 4,357 s each on 4 vCPUs (AMD EPYC, Intel Xeon).", "r²SCAN relaxation, 128 runs (154 atoms): 103 to 865 s each on 16 vCPUs (AMD EPYC, Intel Xeon).", "HSE06 single point, 4 runs (154 atoms): 361 to 417 s each on 16 vCPUs (AMD EPYC)."]}